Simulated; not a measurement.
{"formula": "TiFeGa5", "space_group": "P4/mmm", "property": "magnetic ground state among collinear orders", "method": {"name": "r²SCAN", "program": "dft", "known_error": "On metals of V to Ni other than oxides and halides in our tests, it told rightly whether a magnet has a net moment or is an antiferromagnet in 82 of 96, made strong magnets' net moments 14% too large on average, and gave moments to 13 of 22 that have no magnetic order. Its competing phases and elements may have used any of our builds. Put on one zero, their energies agreed within 0.13 meV per atom in nine of ten, but about one magnetic run in fifty ended in another state."}, "notes": ["The moments are spins alone, and a site's is that within a sphere whose radius is about 0.4 of its atom's shortest bond.", "r²SCAN puts the magnetic metals Cr, Fe and Co too low in energy beside many of their compounds, so one that has been made can seem unstable, most of all where that element is among its competing phases.", "Plain r²SCAN's moments in the antiferromagnetic metals that we tested were about right where the measured ones are large, but 1 to 2 μB too high where those are about 2 μB or less. Plain r²SCAN also gives moments, small or large, to many metals that have no magnetic order."], "caution": "Some of these results are doubtful; see the notes after them.", "structure": {"cell": {"a": 4.026, "c": 6.584}, "sites": [["Ti", "1a", 0, 0, 0], ["Fe", "1b", 0, 0, 0.5], ["Ga", "1c", 0.5, 0.5, 0], ["Ga", "4i", 0, 0.5, 0.2951]], "relaxed_in": "r²SCAN", "starting_structure": "a calculated one from the Alexandria database"}, "values": {"magnetic_order": "antiferromagnetic", "kind_of_order_is_decided_in_this_method": true, "net_moment_μB_per_formula_unit": 0.0, "site_moments_μB": {"Fe": [1.79, -1.79]}, "list_of_orders": [{"order": "the ground state's order (spins opposed in all of the Fe–Fe pairs at 4.03 Å and all at 6.50 Å)", "energy_meV_per_magnetic_atom": -124}, {"order": "spins opposed in all of the Fe–Fe pairs at 4.03 Å and half at 6.50 Å", "energy_meV_per_magnetic_atom": -112}, {"order": "spins opposed in all of the Fe–Fe pairs at 4.03 Å and none at 6.50 Å", "energy_meV_per_magnetic_atom": -96}, {"order": "spins opposed in half of the Fe–Fe pairs at 4.03 Å and none at 6.50 Å (1.3 μB on Fe)", "energy_meV_per_magnetic_atom": -39}, {"order": "parallel spins (1.0 μB on Fe)", "energy_meV_per_magnetic_atom": 0}]}, "ground_state": {"method": "r²SCAN", "program": "dft", "energy_above_hull_meV_per_atom": 30}, "notes_on_the_results": {"notes": ["By their coarse meshes of k-points, the list's energies can be several meV off.", "Spins are opposed in all of the Fe–Fe pairs at 4.03 Å and in none at 5.69 Å. The spins form alternating (111) layers, 2.6 Å apart.", "This is the lowest state found from 13 collinear starts. The list's distances and energies, per Fe, are from rougher runs with fewer k-points, on the structure relaxed from parallel spins. With the two compared states relaxed and with the full k-points, this state lies 141 meV per Fe below parallel spins. The list leaves out further states, from −5.1 up."]}}